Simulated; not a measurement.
{"formula": "Tl2Ra3O6", "space_group": "I4/mmm", "property": "relaxed structure and formation energy", "method": {"name": "r²SCAN", "program": "our DFT code", "known_error": "On oxides and halides in our tests, it missed measured formation enthalpies by 0.07 eV per atom and volumes by 1% on average."}, "notes": ["A learned potential took the relaxation's first steps, and DFT finished it. No distortion of lower symmetry was looked for, except any that an order of spins or orbitals brings, so the crystal may be unstable against one.", "The values with spin–orbit coupling rest on a further run, with no atom moved. All the others leave it out. In our tests on six compounds, our DFT code and VASP differed by 0.01 eV per atom on average in the coupling's effect on the formation energy.", "The hull is built from a list of measured and predicted phases of these elements, in the same method. Most of those were relaxed by a learned potential and then loosely by DFT, which in a few left the potential's cell as it was.", "Without spin–orbit coupling, which lowers free atoms of Tl, Pb, Bi and Po, the cohesive energy is too high.", "The states at the Fermi level are averaged over about 0.1 eV.", "A label such as Ra1 counts that element's sites, in the structure's order.", "The formation energy is relative to hcp Tl, bcc Ra and O₂ molecules.", "Our list of phases has no other structure of this formula, so none was compared.", "Nearly all the compounds of Ra from which the hull is built are copies of like elements' compounds, so a missing competing phase is likelier than usual.", "Radium has no stable isotope, so this crystal is radioactive."], "caution": "Some of these results are doubtful; see the notes after them.", "structure": {"cell": {"a": 4.387, "c": 22.242}, "sites": [["Tl", "4e", 0, 0, 0.3981], ["Ra", "2a", 0, 0, 0], ["Ra", "4e", 0, 0, 0.1819], ["O", "4e", 0, 0, 0.3005], ["O", "8g", 0, 0.5, 0.0842]], "relaxed_in": "r²SCAN", "before_relaxation": {"source": "a guess, made by putting other elements into another crystal's structure, with its cell estimated from like compounds, by learned potentials and a fit to DFT's volumes", "space_group": "I4/mmm", "cell": {"a": 4.437, "c": 22.188}, "sites": [["Tl", "4e", 0, 0, 0.3978], ["Ra", "2a", 0, 0, 0], ["Ra", "4e", 0, 0, 0.181], ["O", "4e", 0, 0, 0.2983], ["O", "8g", 0, 0.5, 0.084]]}}, "values": {"formation_energy_eV_per_atom": -1.854, "energy_above_hull_meV_per_atom": 0, "cohesive_energy_eV_per_atom": 4.18, "band_gap_eV": 0.0, "states_at_fermi_level_per_eV_per_atom": 0.07, "unenhanced_sommerfeld_coefficient_mJ_per_K2_per_mol_of_atoms": 0.18, "density_g_per_cm3": 9.18, "volume_Å3_per_atom": 19.46, "magnetic_order": "none", "formation_energy_with_spin_orbit_eV_per_atom": -1.841, "band_gap_with_spin_orbit_eV": 0.0, "states_at_fermi_level_with_spin_orbit_per_eV_per_atom": 0.08, "dimensions_of_bonding": 3, "is_polar": false, "nearest_neighbours_Å": {"Tl–O": 2.17, "Ra–O": 2.64}, "neighbours": {"Tl": "5 O (1 at 2.17 and 4 at 2.23 Å) [TlO₅ square pyramid]", "Ra1": "8 O at 2.88 Å [RaO₈ cube]", "Ra2": "9 O (1 at 2.64, 4 at 3.09 and 4 at 3.13 Å)", "O1": "1 Tl at 2.17 Å and 5 Ra (1 at 2.64 and 4 at 3.13 Å)", "O2": "2 Tl at 2.23 Å (160° apart) and 4 Ra (2 at 2.88 and 2 at 3.09 Å)"}, "shortest_distances_of_other_pairs_Å": {"Tl–Ra": 3.58}, "lowest_mixture_of_other_formulas": [{"formula": "Tl2Ra2O5", "space_group": "Pnma", "share_of_atoms": 0.818, "formation_energy_eV_per_atom": -1.696, "structure_is_by_analogy": true}, {"formula": "RaO", "space_group": "Fm-3m", "share_of_atoms": 0.182, "formation_energy_eV_per_atom": -2.527, "structure_is_by_analogy": true}], "energy_above_that_mixture_meV_per_atom": -7}, "notes_on_the_results": {"notes": ["Through its 5 O, Tl shares faces with 4 Ra, edges with 4 Ra, and corners with 4 Tl (Tl–O–Tl 160°) and 1 Ra. Through its 8 O, Ra1 shares faces with 2 Ra, edges with 8 Tl and 4 Ra, and corners with 8 Ra. Through its 9 O, Ra2 shares faces with 4 Tl and 5 Ra, edges with 4 Ra, and corners with 1 Tl and 8 Ra.", "The relaxed crystal is itself among the listed phases, one built by analogy with a form of Ba₃In₂O₆.", "No moments survive from a start with parallel spins.", "It has no gap, as the valence and conduction bands overlap, by at least 0.43 eV.", "With spin–orbit coupling it has no gap, as the valence and conduction bands overlap by at least 0.44 eV. Without it there is none, as they overlap by at least 0.43 eV. The two overlaps come from different k-points, so a change in them needn't all be the coupling's.", "Its bands, in r²SCAN, touch or overlap only slightly, and that functional can close a real gap."]}, "run_times": {"relaxation_and_ground_state": ["The learned potential PET-MAD, first guess at the structure, which DFT may not use (11 atoms): 11 s on 4 vCPUs (AMD EPYC).", "Our DFT code, r²SCAN single point, 4 runs (11 atoms): from 11 s (100 k-points, light settings) to 45 s (49 k-points, spin-polarised) on 4 vCPUs (Intel Xeon), summing to 1.9 min.", "Our DFT code, r²SCAN relaxation (11 atoms, 243 k-points, 8 steps): 45 s on 16 vCPUs (Intel Xeon).", "Our DFT code, r²SCAN single point with band energies, 2 runs (11 atoms, 243 k-points): 15 s (bands at 127 k-points) and 36 s (bands at 346 k-points) on 16 vCPUs (Intel Xeon).", "Our DFT code, r²SCAN single point with band energies (11 atoms, 243 k-points, bands at 13 k-points): 24 s on 4 vCPUs (Intel Xeon).", "Our DFT code, r²SCAN single point with density of states (11 atoms, 147 k-points, 1,176-point k-mesh for the density of states): 8 s on 16 vCPUs (Intel Xeon).", "Our DFT code, r²SCAN+SOC single point with density of states (11 atoms, 147 k-points, 1,176-point k-mesh for the density of states): 77 s on 16 vCPUs (Intel Xeon).", "Our DFT code, r²SCAN+SOC single point with band energies (11 atoms, 147 k-points, bands at 10 k-points): 36 s on 16 vCPUs (Intel Xeon).", "Together these used 68 vCPU-minutes."]}}